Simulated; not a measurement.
{"formula": "Gd3ONSe2", "space_group": "C2/m", "property": "band gap and magnetic moments under pressure", "method": {"name": "r²SCAN, from cells of slightly less and more volume with the shape and atoms relaxed, at 0 K", "program": "dft", "known_error": "In our tests of r²SCAN on nine mostly stiff crystals without moments, the gap's dE/d ln V was on average 1.0 eV from the measured one and its dE/dP 7 meV per GPa, though a soft crystal's error per GPa can be many times that, and those tests say nothing of a magnet's slopes."}, "notes": ["The remaining notes are on the crystal's structure and ground state.", "The gap in r²SCAN is typically 20 to 30% too narrow, by our tests.", "r²SCAN can choose the wrong magnetic order, or give one to a crystal that really has none."], "caution": "The crystal's structure or ground state is in some doubt; see the notes after the results.", "values": {"gap_slope_with_pressure_meV_per_GPa": -26.8, "gap_slope_with_log_volume_eV": 1.85, "least_direct_gap_slope_with_log_volume_eV": 2.01, "log_moment_slope_with_log_volume": 0.02, "hydrostatic_bulk_modulus_GPa": 69.1}, "structure": {"cell": {"a": 15.625, "b": 3.953, "c": 9.8, "beta": 97.49}, "sites": [["Gd", "4i", 0.0448, 0, 0.2611], ["Gd", "4i", 0.1963, 0, 0.6745], ["Gd", "4i", 0.3912, 0, 0.054], ["O", "4i", 0.4647, 0, 0.8608], ["N", "4i", 0.0972, 0, 0.8115], ["Se", "4i", 0.2124, 0, 0.1504], ["Se", "4i", 0.3714, 0, 0.5267]], "relaxed_in": "r²SCAN", "starting_structure": "a calculated one from the Materials Project"}, "ground_state": {"method": "r²SCAN", "program": "dft", "energy_above_hull_meV_per_atom": 1, "band_gap_eV": 2.23, "magnetic_order": "antiferromagnetic", "kind_of_order_is_decided_in_this_method": false}, "notes_on_the_results": {"notes": ["With 2% less and more volume (steps of 0.02 in ln V), and the shape and atoms relaxed, in the same magnetic order, the pressure changes by +1.40 and −1.37 GPa, which is a bulk modulus of 69.1 GPa. Each 1% of volume changes a by 0.35%, b by 0.22% and c by 0.51%, and the angles too.", "The r²SCAN gap changes by −36 meV when squeezed and by +38 meV when stretched, so dE/d ln V is 1.85 eV and dE/dP is −26.8 meV per GPa.", "The least direct gap changes by −42 meV when squeezed and by +38 meV when stretched, so its dE/d ln V is 2.01 eV and its dE/dP is −29.0 meV per GPa.", "The integral of the spin density's size, which is 3.05 μB per atom, changes by −0.04% when squeezed and by +0.04% when stretched, so d ln m/d ln V is 0.02.", "The remaining notes are on the crystal's structure and ground state.", "The magnetic order is undecided, since the lowest states are too close to rank with confidence."]}, "run_times": {"this_property": ["r²SCAN relaxation in a fixed cell, 9 runs (28 atoms, 80 k-points, spin-polarised): from 68 s (3 steps) to 1.7 min (5 steps) on 16 vCPUs (AMD EPYC), summing to 13 min.", "r²SCAN single point with band energies, 3 runs (28 atoms, 80 k-points, bands at 31 k-points, spin-polarised): 51 to 55 s each on 16 vCPUs (AMD EPYC), summing to 2.6 min.", "Together these used 4.2 vCPU-hours."]}}